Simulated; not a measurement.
{"formula": "Ta2RuB2", "space_group": "P4/mbm", "property": "optical response and colour of a metal", "method": {"name": "r²SCAN", "program": "dft", "known_error": "In our tests on 21 metals, its reflectance near 633 nm missed the measured one by 4 percentage points in the median, but by 19 to 28 in copper, TiN and AuAl₂, and in an earlier test by 38 in VN."}, "notes": ["The spectrum is that of independent particles, without local fields or spin–orbit coupling. The free electrons' damping isn't calculated, but taken as 0.1 eV. The transitions between bands are smeared by 0.1 eV, and their lifetimes, which would smooth peaks and dips, are left out.", "A reflectance is a flat surface's at normal incidence, and the colour is that of its mirror reflection in daylight. They and ε are means over polarisations. The film is free-standing and has that mean ε, and the sunlight is AM1.5G. The sphere is far smaller than the wavelength, and a value for a range is a mean over photon energy. The dip is the lowest clear local minimum from 390 to 750 nm, and its place is only rough.", "The lowest plasmon is taken as the first energy at which ε₁ rises through zero with an ε₂ under 2, or under 5 if that zero is sharp."], "caution": "The crystal's structure or ground state is in some doubt; see the notes after the results.", "values": {"unscreened_plasma_energy_of_free_electrons_eV": 4.2, "least_unscreened_plasma_energy_over_polarisations_eV": 3.86, "polarisation_of_plasmon_and_onset": "along c", "lowest_plasmon_eV": null, "interband_onset_eV": null, "reflectance_percent": {"450 nm": 47, "550 nm": 54, "633 nm": 56, "650 nm": 57}, "permittivity_at_633_nm": {"ε1": 3.0, "ε2": 21}, "dip_in_reflectance": {"wavelength_nm": 420, "reflectance_percent": 47}, "interband_ε2": {"0.5 eV": 50, "0.75 eV": 48, "1 eV": 41, "1.25 eV": 29, "1.5 eV": 32, "2 eV": 21, "3 eV": 18, "5 eV": 12}, "colour_CIELAB": {"L*": 78, "a*": -1, "b*": 6, "C*": 6}, "sunlight_absorbed_by_an_opaque_piece_percent": 42, "daylight_through_a_10_nm_film_percent": 21, "width_of_hyperbolic_range_eV": 0.0, "absorption_of_a_small_sphere_in_water_um2_per_um3": {"400 to 700 nm": 12, "700 to 1350 nm": 4.0}, "mean_interband_ε2_from_800_to_2500_nm": 40}, "structure": {"cell": {"a": 5.833, "c": 3.459}, "sites": [["Ta", "4g", 0.1763, 0.6763, 0], ["Ru", "2b", 0, 0, 0.5], ["B", "4h", 0.3852, 0.8852, 0.5]], "relaxed_in": "r²SCAN", "starting_structure": "a calculated one from the Open Quantum Materials Database"}, "ground_state": {"method": "r²SCAN", "program": "dft", "energy_above_hull_meV_per_atom": 38, "magnetic_order": "none"}, "notes_on_the_results": {"notes": ["The free electrons' plasma energy is 4.20 eV (3.9 across c and 4.8 along c). The plasmon is given for light polarised along c, where the crystal conducts best. That polarisation's ε₁ first rises through zero at 1.34 eV, but with an ε₂ of 36 that is too damped to count as a plasmon. That polarisation has no plasmon up to 24 eV.", "For light polarised along c, the ε₂ of the transitions between bands is already over 1 at 0.3 eV, the lowest energy that is looked at, so no onset is given.", "At 633 nm, by axis, ε is 8.7 + 24i across c and −8.6 + 16i along c. Depending on the polarisation, it reflects 52% across c and 63% along c, a contrast of 10 points by the unrounded values.", "The absorption of a small sphere of it in water has no strong, clear peak between 0.5 and 5 eV, but rises to 42 μm² per μm³ by 5 eV. The sphere's plasmon needs ε₁ near −3.5 and a small ε₂.", "From 3.51 eV to 4.89 eV, ε₁ is negative for one polarisation and positive for another, and that is the widest of several such stretches. But to count as hyperbolic it has to be larger in size than ε₂ in both, and no such range is 0.05 eV wide. Within that stretch it comes nearest at 4.16 eV, where ε is −4.0 + 15i across c and 7.3 + 13i along c.", "The remaining notes are on the crystal's structure and ground state.", "Another structure of this formula, one built by analogy with a form of Ta₂OsB₂, in space group P4/mnc, lies 8 meV per atom below the crystal."]}, "run_times": {"this_property": ["r²SCAN single point with independent-particle optics (10 atoms, 504 k-points, 252-point k-mesh for the optics, 119 bands, k·p interpolation between the k-points): 70 s on 4 vCPUs (Intel Xeon)."]}}